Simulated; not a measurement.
{"property": "capture of carriers at a defect's level", "host": "crystalline InGaZnO₄, with Ga and Zn ordered in rows", "formula": "InGaZnO4", "space_group": "P2/m", "defect": "a vacancy of In next to a vacancy of O", "symbol": "v_In–v_O", "level": "(+2/+1)", "lies_on": "site 2 of In's 2 kinds (6 O at a mean 2.19 Å in the crystal) and site 4 of O's 4 kinds (3 In and 1 Zn at a mean 2.12 Å in the crystal)", "method": "Every value is calculated by DFT, and not measured, in our plane-wave PAW DFT code. Each is under its method's name: the screened hybrid HSE06; DD-r²SCAN, which is r²SCAN with a share of 1/ε∞ = 0.247 of unscreened exact exchange; the middle-range hybrid HISS; or plain r²SCAN, whose gap is too narrow. The cell has 168 sites, on r²SCAN's lattice, with one mean-value k-point and smooth cutoffs centred on 510 eV (HSE06 and HISS) and 540 eV (DD-r²SCAN and r²SCAN). Each charge's start came from a search of many sites, shapes and spins in r²SCAN and HSE06, on an earlier build. HSE06 relaxed those starts. To find two states that a downhill path joins, one charge's structure is then given the other charge and relaxed. Each method relaxed both states at those spins, and followed each along the line through the minima, with closed shells kept unpolarised. Lower electronic states were searched for at both minima's structures, and not at the other points. The points take a looser SCF tolerance than the default, which moved a test's energy by under 0.2 meV. Where the carrier leaves its orbital on the defect, the difference of the two curves is extended as a straight line. Levels have Kumagai and Oba's correction (Phys. Rev. B 89, 195205), and count from that method's own band edges. The ions beyond the cell are added, as a second vibration that a point charge displaces, to the relaxation energies, Huang–Rhys factors, light, barriers and cross-sections. Cross-sections follow Alkauskas, Yan and Van de Walle (Phys. Rev. B 90, 075202), on each method's anharmonic curves. All take HSE06's electron–phonon coupling with the bands within 26 meV of the edge, uncorrected for the cell's charge, and a point charge's Sommerfeld factor at HSE06's harmonic mean mass. That analysis is by our own code. There is no spin–orbit coupling, dispersion term, vibrational entropy or narrowing of the gap by vibrations.", "lab_check": {"result": "This kind missed most of the marks that were set before it was compared with measurements. Only its levels passed. The figures are HSE06's, mostly for Si, Ge and GaN, and no gate oxide or silicon nitride was checked.", "levels": "Passed in HSE06 and DD-r²SCAN, and missed in the other two. 55 of 57 were found, and missed by 0.13 eV on average (10% of the gap), and by up to 0.67. DD-r²SCAN's missed by 0.13, HISS's by 0.18 and r²SCAN's by 0.28. Differences within a host missed by 0.14 eV, which is 90% of their mean size, though those over 0.2 eV had the right sign in 93% of pairs. The only three in oxides (Ga₂O₃ and ZnO) were all about 0.4 eV too shallow (34 to 71% of their depth). HSE06's gaps of GaN and AlN are 8% too narrow, and the other hybrids' 5 to 16% too wide. Oxides' gaps may be further off.", "relaxation_energies": "Missed. 20 were too large by 0.17 eV on average (53% of the measured mean), as an offset and not a factor, and the other hybrids' were larger still. In GaN about 0.07 eV of that comes from how the measured ones are defined. Changes within a host were good to 28%, and those over 0.1 eV had the right sign in 96% of pairs. Ten phonon energies were 37% too low, largely as they leave out the ions beyond the cell.", "light": "Missed. All 16 energies were too low, by 0.45 eV on average (17%; DD-r²SCAN's missed by 12% and HISS's by 11%) and by up to 1.3 in ZnO, though changes over 0.2 eV within a host all had the right sign. Ten widths in GaN were within 11% on average, but their order was unreliable.", "cross_sections": "Missed badly. 30 of 44 got a value. The 16 that release under three times their relaxation energy were off by a median factor of 10, and by up to 10⁵. The other 14 were off by a median factor of about 6,000, and by up to 10¹⁰ or more, nearly all too low, as were all 7 at attractive centres.", "barriers": "Missed. The cross-sections' own had a value for only 11, which missed by 0.02 eV on average, or as much as their size. Of the 16 classical barriers on the curves, 8 were under 0.1 eV, and the rest were 0.12 to 2.3 eV. So a high barrier or a small cross-section here doesn't show that the real capture is slow."}, "known_error": "A random sample, of 69 levels of 25 defects, was repeated in HSE06 in a cell about twice as large, at one k-point. In gaps over 2 eV the levels moved by 0.3% of the gap on average, the relaxation energies by 1.5% of their mean and the barriers by 5% of theirs. In narrower gaps those were 1.3%, 7% and 27%, the last mostly in a few cases. Cross-sections typically moved under twofold, but at worst by over 10⁵ (in Ge). By the later, fuller set of those repeats, about one in nine distances between the minima, and one in seven Huang–Rhys factors, moved by 10% or more. Searching 26 crossings in all coordinates changed their barriers by about 20% of their mean, and lowered 5 by over 0.1 eV. In a small cell, VASP's HSE06 repeated 172 sums of the two relaxation energies to 0.3% of their mean in the wider gaps, and to 0.5% in the narrower. In one more it ended in another electronic state, and was 55% higher. A barrier that rests on an extended curve is rough. Searching 61 defects again, with three times the random moves, found a lower state at 7 of their 183 stable charges (4%).", "definitions": "Q is the mass-weighted distance along the straight line from the higher charge's minimum (x = 0) to the lower's (x = 1). A charge's relaxation energy is its energy at the other's structure above its own minimum. Its phonon energy is from the cell's curvature along Q about that minimum, and its Huang–Rhys factor counts the phonons in its relaxation. A barrier on the curves is the least classical energy at which the two states meet, with the carrier at its band's edge. Tunnelling or a crossing off the line can make a real activation energy far lower, and a repulsive centre's field adds to it. Marcus's is (released − λ)²/4λ, for the mean relaxation energy λ, where the two are within twofold. A capture is inverted if it releases more than the final charge's relaxation energy. Light's energies are vertical ones, between the level and that band's edge. They're given where they lie in the gap and both charges keep the carrier on the defect, and don't show that it glows. A width is at half height, for a Gaussian. It takes one vibration along the line for all those in the cell, and so is narrower than they would give wherever soft and stiff ones both take part. A cross-section is for direct capture by many phonons alone, into one final structure, and is the coefficient over √(3kT/m), with the density-of-states mass. It leaves out capture through excited or hydrogen-like states, other vibrations, Auger capture and light, so a real one can be far larger. The carrier is taken to be in its band, though many oxides trap holes by themselves. A host's atom between the sites, with an empty site beside it, has sometimes just swung aside by about 1 Å, with its bonds whole. A small v is a vacancy.", "notes_with_values_in_HSE06_unless_they_name_another_method": ["Some of these results are doubtful; see the notes after them."], "band_gap_eV": {"HSE06": 3.02, "DD-r²SCAN": 4.08, "HISS": 4.04, "r²SCAN": 1.79}, "level_above_valence_band_eV": {"HSE06": -0.09, "DD-r²SCAN": 0.52, "HISS": 0.39}, "distance_between_the_minima_u½Å": {"HSE06": 2.6, "DD-r²SCAN": 2.99, "HISS": 3.09}, "longest_move_of_an_atom_Å": {"HSE06": 0.13, "DD-r²SCAN": 0.14, "HISS": 0.15}, "part_of_each_relaxation_energy_from_ions_beyond_the_cell_eV": 0.26, "states": [{"charge": 2, "net_spin_μB": 1, "structure_in_HSE06": "A 4-fold site of O is empty. A 6-fold site of In is empty. The two empty sites are 2.15 Å apart.", "relaxation_is_a_rough_one_from_an_extended_curve_in": "HSE06, DD-r²SCAN and HISS", "relaxation_energy_eV": {"HSE06": 0.69, "DD-r²SCAN": 1.05, "HISS": 1.2}, "phonon_energy_meV": {"HSE06": 24, "DD-r²SCAN": 27, "HISS": 29}, "Huang_Rhys_factor": {"HSE06": 22.0, "DD-r²SCAN": 32.0, "HISS": 36.0}}, {"charge": 1, "net_spin_μB": 2, "structure_in_HSE06": "A 4-fold site of O is empty. A 6-fold site of In is empty. The two empty sites are 2.15 Å apart.", "relaxation_energy_eV": {"HSE06": 1.06, "DD-r²SCAN": 1.3, "HISS": 1.41}, "phonon_energy_meV": {"HSE06": 32, "DD-r²SCAN": 32, "HISS": 33}, "Huang_Rhys_factor": {"HSE06": 28.0, "DD-r²SCAN": 36.0, "HISS": 39.0}}], "electron_capture": {"reaction": "v_In–v_O(+2) + e⁻ → v_In–v_O(+1)", "centre": "attractive", "energy_released_eV": {"HSE06": 3.11, "DD-r²SCAN": 3.56, "HISS": 3.65}, "barrier_rests_on_an_extended_curve_in": "HSE06, DD-r²SCAN and HISS", "barrier_on_the_curves_eV": {"HSE06": "0.6 to 1.0, by whether the extension is straight or follows the carrier's eigenvalue"}, "Marcus's_barrier_eV": {"HSE06": 1.42, "DD-r²SCAN": 1.22, "HISS": 1.06}, "emitted_light_eV": {"HSE06": 2.05, "DD-r²SCAN": 2.26, "HISS": 2.25}, "its_width_at_0_K_eV": {"HSE06": 0.52, "DD-r²SCAN": 0.54, "HISS": 0.55}, "doubts_on_the_cross_section": "The coupling along the line is very weak, as it is where symmetry forbids it, so other vibrations, or a band just past the edge, may carry the capture. An attractive centre often captures much faster through its hydrogen-like states.", "direct_multiphonon_cross_section_at_300_K_cm²": {"DD-r²SCAN": "under 1e-24", "HISS": "under 1e-24"}, "in_HSE06": {"coupling_eV_per_u½Å": 0.0028, "coupling_taken_at": "v_In–v_O(+2)", "Sommerfeld_factor_at_300_K": 14.0}}, "hole_capture": {"reaction": "v_In–v_O(+1) + h⁺ → v_In–v_O(+2)", "centre": "repulsive", "energy_released_eV": {"HSE06": -0.09, "DD-r²SCAN": 0.52, "HISS": 0.39}, "barrier_rests_on_an_extended_curve_in": "HSE06, DD-r²SCAN and HISS", "barrier_on_the_curves_eV": {"DD-r²SCAN": 0.07}, "Marcus's_barrier_eV": {"HSE06": 0.27, "DD-r²SCAN": 0.09, "HISS": 0.16}, "absorbed_light_that_frees_the_carrier_eV": {"HSE06": 0.97, "DD-r²SCAN": 1.82, "HISS": 1.8}, "direct_multiphonon_cross_section_at_300_K_cm²": {"HSE06": 4.7e-22, "DD-r²SCAN": 7.7e-19, "HISS": 4.3e-20}, "its_range_among_the_hybrids_in_decades": 3.2, "in_HSE06": {"coupling_eV_per_u½Å": 0.027, "coupling_taken_at": "v_In–v_O(+2)", "Sommerfeld_factor_at_300_K": 0.00055, "coefficient_at_300_K_cm³_per_s": 3.8e-15, "cross_section_cm²": {"150 K": "under 1e-24", "450 K": 2e-20}, "its_activation_energy_near_300_K_eV": 0.28}}, "agreement_between_methods": {"the_level_lies": {"outside the gap": "HSE06", "in the gap's lower half": "DD-r²SCAN and HISS"}, "the_lower_barrier_on_the_curves_is": {"the hole's": "DD-r²SCAN and HISS"}, "the_electron's_capture_is": {"inverted": "HSE06, DD-r²SCAN and HISS"}, "the_hole's_capture_is": {"not inverted": "HSE06, DD-r²SCAN and HISS"}, "range_of_λ_among_the_hybrids_as_percent_of_its_mean": 38}, "atoms_in_HSE06": {"orbital_that_takes_the_carrier": "By Löwdin's projections at x = 0.5 and one k-point, which can make like atoms differ, it has 46% on O9 (mostly p), 6% on O8 (mostly p), 6% on O5 (mostly p) and 6% on O12 (mostly p), and 22% on the half of the atoms that is furthest from the defect.", "bonds_and_near_distances_that_change_most_Å_from_+2_to_+1": ["O9–Zn3 2.473 → 2.282", "Zn2–O9 2.111 → 1.998", "Ga1–O9 2.031 → 1.920", "Ga1–O10 2.079 → 2.180", "O9–Ga2 1.986 → 1.896", "O4–O5 4.846 → 4.770", "O2–O5 3.603 → 3.528", "Zn3–O11 1.929 → 1.999", "In1–Zn1 3.952 → 3.985"], "shortest_distances_between_a_vacancy's_neighbours_Å": ["O–O 3.05 → 3.06 (2.86 in the perfect crystal)", "O–O 3.11 → 3.11 (2.86 in the perfect crystal)", "O–O 3.15 → 3.15 (2.95 in the perfect crystal)", "O–O 3.19 → 3.16 (2.95 in the perfect crystal)", "O–O 3.60 → 3.53 (3.30 in the perfect crystal)", "O–O 3.58 → 3.58 (3.30 in the perfect crystal)"], "columns": "atom | place at x = 0, in Å from the defect's middle | move to x = 1, in Å | moments at x = 0 and 1, in μB | Bader charges likewise", "nearest_atoms": ["Zn1 | 0.80 0.47 2.75 | 0.00 0.00 0.01 | 0.00 0.00 | 1.32 1.32", "O1 | -2.58 -1.50 -1.65 | -0.01 -0.01 0.01 | 0.86 0.86 | -0.73 -0.74", "O2 | -0.76 1.58 -1.63 | 0.00 -0.01 0.00 | 0.01 0.01 | -1.29 -1.29", "In1 | 0.79 2.54 -0.61 | 0.01 0.00 -0.03 | 0.00 0.00 | 1.94 1.93", "In2 | 2.58 -0.58 -0.67 | 0.00 0.00 0.00 | 0.00 0.00 | 1.94 1.93", "O3 | -0.86 -2.57 0.63 | 0.00 -0.01 0.02 | 0.02 0.02 | -1.30 -1.31", "O4 | -2.62 0.55 0.69 | 0.00 0.00 0.00 | 0.88 0.87 | -0.75 -0.75", "O5 | 1.02 -1.55 -1.73 | -0.02 0.07 0.06 | -0.08 0.00 | -1.26 -1.30", "O6 | 2.38 1.38 -1.39 | 0.02 0.01 -0.02 | 0.00 0.00 | -1.28 -1.29", "O7 | 0.88 2.35 2.55 | 0.00 0.00 0.04 | 0.00 0.00 | -1.33 -1.34", "Ga1 | 0.85 -1.30 -3.56 | 0.00 -0.13 0.02 | 0.00 0.00 | 2.00 1.99", "O8 | -0.81 -4.32 -1.57 | -0.02 0.00 0.03 | -0.03 0.00 | -1.29 -1.31", "O9 | 0.88 -3.32 -3.72 | -0.03 0.00 -0.09 | -0.69 0.00 | -0.89 -1.34", "Zn2 | -0.93 -4.39 -3.52 | 0.08 0.06 0.00 | -0.01 0.00 | 1.36 1.36", "O10 | 0.86 -1.47 -5.63 | 0.00 0.05 -0.09 | -0.04 0.00 | -1.31 -1.34", "Ga2 | 2.56 -4.36 -3.54 | -0.10 0.07 -0.03 | 0.00 0.00 | 1.99 1.99", "Zn3 | 0.77 -3.37 -6.19 | 0.02 0.01 0.10 | -0.02 0.00 | 1.35 1.36", "O11 | 0.76 -3.36 -8.12 | 0.00 0.00 0.03 | -0.01 0.00 | -1.30 -1.30", "O12 | 2.44 -4.26 -5.64 | 0.06 -0.03 -0.09 | -0.06 0.00 | -1.30 -1.34"]}, "curves_in_HSE06": {"columns": "x | Q in u½Å | the cell's energy in eV above its own minimum, of v_In–v_O(+2) | of v_In–v_O(+1). Brackets mark a point that the curve leaves out, as one charge's electrons are changing their state there or before it, and a dash one that wasn't obtained.", "points": ["-2.08 | -5.41 | 2.597 | (3.840)", "-1.54 | -4.01 | 1.402 | (2.688)", "-1.03 | -2.69 | 0.612 | (1.936)", "-0.59 | -1.52 | 0.188 | (1.541)", "0.00 | 0.00 | 0.000 | 0.800", "0.25 | 0.65 | 0.027 | 0.457", "0.50 | 1.30 | 0.091 | 0.206", "0.75 | 1.95 | (0.154) | 0.052", "1.00 | 2.60 | (0.189) | 0.000", "1.41 | 3.67 | (0.339) | 0.146", "1.83 | 4.75 | (0.777) | 0.609", "2.24 | 5.83 | – | 1.410", "2.67 | 6.95 | – | 2.612"]}, "host_crystal": {"primitive_cell_Å": ["6.6346 0.0248 0.0275", "-1.6479 2.8543 0.0000", "1.6985 0.9806 8.6074"], "supercell_matrix": [[-2, -3, 1], [0, 3, -1], [-1, -3, -1]], "nearest_image_Å": 13.2, "means_over_directions_in_r²SCAN": {"optical_permittivity": 4.05, "static_permittivity": 11.9, "mean_longitudinal_optical_phonon_meV": 70}, "masses_of_one_band_and_valley_in_HSE06": {"electron": {"density_of_states": 0.25, "harmonic_mean": 0.25}, "hole": {"density_of_states": 2.1, "harmonic_mean": 1.7}}}, "notes_on_the_results": {"notes_with_values_in_HSE06_unless_they_name_another_method": ["This v_In–v_O(+2) lies 1.38 eV above the lowest that was found at that charge, and so is metastable. The level between the two charges' lowest states is at 1.29 eV from the valence band's edge.", "v_In–v_O(+2) has opposed moments, and may be a broken-symmetry stand-in for its true spin state.", "v_In–v_O(+1) is never the lowest charge (a negative U), by at least 0.43 eV: +2 and 0 are equal at 0.86 eV from the valence band's edge.", "In HSE06 the level lies outside the gap, so one of the two charges would give up its carrier to a band.", "In HSE06, DD-r²SCAN and HISS v_In–v_O(+1) changes its electronic state on the way to the conduction band, probably as its remaining hole hops to the carrier's atom. Its curve is extended from before that change.", "In r²SCAN a carrier spread over the cell on relaxing, so there are no values."]}, "run_times": ["HSE06 relaxation and search for lower electronic states in our DFT code, 4 runs (166 atoms): 29 to 57 s each on one H200.", "HSE06 in our DFT code: both charges' relaxations, the points of both curves, and the searches for lower electronic states (166 atoms): 343 s on one H100.", "HSE06 relaxation of the perfect supercell, and band edges in the primitive cell, in our DFT code (168 atoms): 20 s on one H200.", "HSE06 electron–phonon couplings with the band edges in our DFT code (166 atoms): 111 s on one H200.", "DD-r²SCAN in our DFT code: both charges' relaxations, the points of both curves, and the searches for lower electronic states (166 atoms): 424 s on one H200.", "DD-r²SCAN relaxation of the perfect supercell, and band edges in the primitive cell, in our DFT code (168 atoms): 27 s on one H200.", "HISS in our DFT code: both charges' relaxations, the points of both curves, and the searches for lower electronic states (166 atoms): 384 s on one H200.", "HISS relaxation of the perfect supercell, and band edges in the primitive cell, in our DFT code (168 atoms): 41 s on one H200.", "r²SCAN in our DFT code: both charges' relaxations, the points of both curves, and the searches for lower electronic states (166 atoms): 1,155 s on 32 vCPUs (AMD EPYC).", "r²SCAN relaxation of the perfect supercell, and band edges in the primitive cell, in our DFT code (168 atoms): 18 s on 32 vCPUs (AMD EPYC)."]}